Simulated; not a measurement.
{"formula": "Rb3NdAc2O6", "space_group": "C2/m", "property": "orbital make-up of the electronic states", "method": {"name": "r²SCAN, with Löwdin's projections of the states", "program": "our DFT code", "known_error": "In our tests on 61 crystals, our DFT code and VASP agreed within 0.05 eV on a centre and 1 point on a share nine times in ten, but another choice of orbitals often changes a share by 10 to 60% of itself, and typically moves a centre by 0.1 eV, or by 0.3 for an early metal's d and 0.7 for a metal's p."}, "notes": ["Our DFT code projects the states on free atoms' orbitals, made orthogonal by Löwdin's method, and our own script averages over energy, so counts and shares are approximate.", "A shell's centre is the mean energy of the middle 80% of its filled states, over all its element's atoms, and its marks are the means around their 10% and 90% points. Its count includes its share of the bonds, so a formally empty shell has one too.", "What a shell has below the lowest energy that is counted, as in the 2s bands of N, O and F, is left out, so its count can be short.", "Energies are from the valence-band top, and states are counted down to −12 eV, or −17 for Rb 4p. A shell may have gaps between its marks, so its centre is a mean and needn't be a level. Weight in a distant band can pull a mark far out, and the centre too.", "The shares of the highest filled and the lowest empty state are means over any states that are degenerate with them. Those within 0.3 eV can differ, since a flatter band nearby can outweigh that state.", "The d shells of Nd and Ac are wide enough to take in part of the neighbours' states, so their weight in the filled states can be too high.", "The f shell of Ac is empty in the free atom, so its count is mixed in from other states, and its weight in the filled states depends much on the projection.", "These states are calculated without spin–orbit coupling, which would split Rb 4p.", "The remaining notes are on the crystal's structure and ground state.", "Nd is calculated as trivalent, with its 4f electrons held in the core, so their moment and levels are left out. Its PAW file is pslibrary's, regenerated with an added f projector that was set by agreement with VASP.", "The gap in r²SCAN is usually too narrow, but the 4f levels that are left out, above all Pr's and Tb's, can really lie inside a wide gap, and make the real one narrower still."], "caution": "Some of these results are doubtful; see the notes after them.", "values": {"filled_shells": {"Rb 4p": {"electrons_per_atom": 5.9, "centre_eV": -10.18, "lower_mark_eV": -10.6, "upper_mark_eV": -10.0}, "Nd 5d": {"electrons_per_atom": 1.3, "centre_eV": -1.45, "lower_mark_eV": -2.9, "upper_mark_eV": -0.5}, "Ac 6d": {"electrons_per_atom": 1.2, "centre_eV": -1.45, "lower_mark_eV": -4.1, "upper_mark_eV": -0.6}, "Ac 5f": {"electrons_per_atom": 0.5, "centre_eV": -0.93, "lower_mark_eV": -6.1, "upper_mark_eV": -0.3}, "O 2p": {"electrons_per_atom": 5.0, "centre_eV": -0.97, "lower_mark_eV": -1.8, "upper_mark_eV": -0.2}}, "shares_within_0.3_eV_of_the_valence_band_top_percent": {"O 2p": 88, "Ac 5f": 2, "Ac 6d": 2, "Nd 5d": 1, "the rest": 8}, "shares_within_0.3_eV_of_the_conduction_band_bottom_percent": {"Ac 6d": 35, "Nd 5d": 15, "O 2p": 6, "Ac 5f": 1, "the rest": 44}, "shares_of_the_highest_filled_state_percent": {"O 2p": 89, "Ac 6d": 1, "the rest": 10}, "shares_of_the_lowest_empty_state_percent": {"O 2p": 5, "Ac 6d": 4, "the rest": 90}}, "structure": {"cell": {"a": 6.577, "b": 11.394, "c": 6.931, "beta": 108.41}, "sites": [["Rb", "2a", 0, 0, 0], ["Rb", "4g", 0, 0.3366, 0], ["Nd", "2d", 0, 0.5, 0.5], ["Ac", "4h", 0, 0.1668, 0.5], ["O", "4i", 0.2403, 0, 0.6851], ["O", "8j", 0.2223, 0.3394, 0.6853]], "relaxed_in": "r²SCAN", "starting_structure": "a calculated one from the Alexandria database"}, "ground_state": {"method": "r²SCAN", "program": "our DFT code", "energy_above_hull_meV_per_atom": 4, "magnetic_order_without_4f_moments": "none"}, "notes_on_the_results": {"notes": ["The highest energy at which Rb 4p holds most of the states is −9.87 eV, and the next band begins 7.55 eV above that.", "The rest of the states lies in shells that aren't named, such as most elements' outer s, or in no orbital, as between the atoms. At the conduction-band bottom it is so large that the named shells are a poor description. Most metals' empty p shells aren't projected on, so their neighbours' counts and shares take in part of that weight."]}, "run_times": {"this_property": ["Our DFT code, r²SCAN single point with density of states (12 atoms, 100 k-points, 900-point k-mesh for the density of states): 38 s on 16 vCPUs (Intel Xeon)."]}}